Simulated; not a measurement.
{"formula": "Cu3(PO4)2", "space_group": "P-1", "property": "electric field gradients and quadrupole couplings", "method": {"name": "r²SCAN", "program": "dft", "known_error": "In our tests on 74 crystals, none a known magnet or with a U, 83 quadrupole couplings lay typically 10% from the measured ones, but small ones can be far off, and in four salts with nearly degenerate d orbitals Fe's Mössbauer splittings were mostly 1.6 to 3 times too large."}, "notes": ["The gradients are for atoms at rest. Vzz is the tensor's principal value of largest size. A coupling is the size of eQVzz/h, for the isotope's tabulated quadrupole moment Q (Stone, IAEA, INDC(NDS)-0833, 2021). A site's number counts its element's sites in the structure's order.", "The gradients are those of the magnetic state, whose order, uneven filling of the orbitals or slight distortion can give a site a gradient or an asymmetry that the structure's symmetry forbids. Where it makes a site's atoms differ, the largest is given. An NQR line leaves out the hyperfine field of that order, which would split it.", "The remaining notes are on the crystal's structure and ground state.", "r²SCAN can choose the wrong magnetic order, or give one to a crystal that really has none."], "caution": "Some of these results are doubtful; see the notes after them.", "structure": {"cell": {"a": 4.843, "b": 5.362, "c": 6.175, "alpha": 72.96, "beta": 87.22, "gamma": 68.59}, "sites": [["Cu", "1a", 0, 0, 0], ["Cu", "2i", 0.2727, 0.2189, 0.3183], ["P", "2i", 0.359, 0.3443, 0.7802], ["O", "2i", 0.1542, 0.6393, 0.6572], ["O", "2i", 0.2275, 0.2242, 0.0064], ["O", "2i", 0.3318, 0.661, 0.1682], ["O", "2i", 0.3759, 0.1411, 0.6377]], "relaxed_in": "r²SCAN", "starting_structure": "a calculated one from the Materials Project"}, "values": {"sites": {"Cu1": {"Vzz_1e21_V_per_m2": -8.97, "asymmetry": 0.07, "Vzz_axis": "at 86° to its shortest bond (to O)", "isotope": "63Cu", "quadrupole_coupling_size_MHz": 47.7, "highest_NQR_line_MHz": 23.9}, "Cu2": {"Vzz_1e21_V_per_m2": -15.5, "asymmetry": 0.73, "Vzz_axis": "at 68° to its shortest bond (to O)", "isotope": "63Cu", "quadrupole_coupling_size_MHz": 82.4, "highest_NQR_line_MHz": 44.8}, "P": {"Vzz_1e21_V_per_m2": -2.88, "asymmetry": 0.55}, "O1": {"Vzz_1e21_V_per_m2": 8.8, "asymmetry": 0.61, "isotope": "17O", "quadrupole_coupling_size_MHz": 5.45, "highest_NQR_line_MHz": 1.54}, "O2": {"Vzz_1e21_V_per_m2": -11.0, "asymmetry": 0.73, "isotope": "17O", "quadrupole_coupling_size_MHz": 6.81, "highest_NQR_line_MHz": 1.88}, "O3": {"Vzz_1e21_V_per_m2": 8.94, "asymmetry": 0.78, "isotope": "17O", "quadrupole_coupling_size_MHz": 5.53, "highest_NQR_line_MHz": 1.52}, "O4": {"Vzz_1e21_V_per_m2": 8.83, "asymmetry": 0.94, "isotope": "17O", "quadrupole_coupling_size_MHz": 5.46, "highest_NQR_line_MHz": 1.46}}}, "ground_state": {"method": "r²SCAN", "program": "dft", "energy_above_hull_meV_per_atom": 0, "magnetic_order": "antiferromagnetic"}, "notes_on_the_results": {"notes": ["By Löwdin's projections, Cu1's d orbitals hold 9.27 electrons, and dxy + dx²−y² − (dxz + dyz)/2 − dz² is −0.61, with z along the axis of Vzz; Cu2's d orbitals hold 9.26 electrons, and dxy + dx²−y² − (dxz + dyz)/2 − dz² is −0.64, with z along the axis of Vzz. These counts move charge from anions to cations, so they compare only between sites with like neighbours, and to about 0.03 electron. A positive imbalance makes Vzz more positive, but uneven p orbitals, which aren't counted, often outweigh it.", "Where the asymmetry is near 1, Vzz's sign and axis say little.", "The remaining notes are on the crystal's structure and ground state.", "Without a U, the gap in r²SCAN of a compound with moments on an open d shell can be several times too narrow."]}, "run_times": {"this_property": ["r²SCAN single point with electric field gradients (26 atoms, 168 k-points, spin-polarised): 23 s on 16 vCPUs (AMD EPYC).", "r²SCAN single point (26 atoms, 168 k-points, spin-polarised): 31 s on 16 vCPUs (AMD EPYC).", "Together these used 14 vCPU-minutes."]}}